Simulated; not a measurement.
{"material": "A free film of antipolar orthorhombic (Pbca) Hf0.5Zr0.5O2 with (010) faces, 6 layers of cations thick, at +1.5% biaxial strain, bare", "series": ["A free film of antipolar orthorhombic (Pbca) Hf0.5Zr0.5O2 with (010) faces, 6 layers of cations thick, bare. What changes is the strain.", "A free film of Hf0.5Zr0.5O2 with faces that come from the fluorite cube's {100}, 6 layers of cations thick, at +1.5% biaxial strain, bare. What changes is the phase and its face.", "A free film of a compound in the phase antipolar orthorhombic (Pbca) with (010) faces, 6 layers of cations thick, at +1.5% biaxial strain, bare. What changes is the compound."], "method": "Plane-wave PAW DFT in VASP 6.6.1, with static nuclei and a 600 eV cutoff, on a neutral periodic film of Zr12Hf12O48 with 14 Å of vacuum and a dipole correction. It was cut from the crystal's r²SCAN+rVV10 structure (indexed on a cell of 10.023, 5.238 and 5.063 Å at 90.0°, 90.0° and 90.0°), with a face of 5.139 × 10.173 Å at 90.0°. Hf and Zr fill alternate planes, which cross the film. Energies are on a 2×1 k-mesh that is shifted off Γ. Levels are on a 2×2 one with Γ, which can miss a band's edge, and so are HSE06's energies, as differences from r²SCAN+rVV10's. One-shot HSE06 is HSE06's energy and levels on r²SCAN+rVV10's orbitals, without self-consistency. There is no vibrational energy, substrate or electrode. The learned potential PET-MAD, with an electrostatic term of ours, relaxed 2422 arrangements of a face on 5 cuts of the crystal, with the inside held, and then 87 whole films. It also relaxed 16 starts made from the forms that like films take at another thickness or strain, in a smaller cell or in a like compound, or from its own with Hf and Zr exchanged. With steps from PET-MAD, r²SCAN+rVV10 relaxed 5 structures, and this is the lowest that keeps the phase. The others ended +0.04, +0.08, +0.20 and -0.97 eV from it. No larger cell was searched, and no other phase unless this film or a like one fell into it. Every atom was free, with no symmetry. The other functionals' values are single points on that structure and on its crystal's. By our own marks, a film keeps its phase if at most a twentieth of its middle layers' bonds break, as few are new, and as vectors they lie within 0.35 Å of the crystal's on average. A bond that moves by over 1.2 Å counts as broken.", "known_errors": ["r²SCAN+rVV10's bare surface energies, as means over Wulff shapes, against 17 measured on oxides, nearly all by calorimetry on powders: 28% off on average (our mark is 25%), and 7 are too large in size; the changes between them are 79% off (mark 50%), and 37 of 49 go the right way. This missed our marks. The measurements disagree too: monoclinic ZrO2 has 3.45 J/m² by its heat of solution (Radha et al., 2009), and 1.93 by that of adsorbing water (Drazin and Castro, 2015).", "r²SCAN+rVV10's shifts of the outer atoms, against 18 from diffraction on TiO2, Al2O3, MgO and ZnO: 64% off on average (our mark is 40%), and 12 are too large in size; 16 of 18 have the right sign. This missed our marks.", "The crystals' ionisation energies in HSE06, one-shot or self-consistent, against 9 from photoemission on oxides and GaN: 7% off on average (our mark is 10%), and 3 are too large in size; the changes between them are 71% off (mark 50%), and 24 of 27 go the right way. This missed our marks.", "A search with twice the effort, from another seed, found a lower form, by over 0.02 J/m², in 0 of 40 bare films that keep their phase. The largest gain was 0.00 J/m², or 0% of their mean surface energy.", "The records give the forms so found, but a film with no such start may have missed as much.", "In PBEsol, Quantum ESPRESSO's energies for each area differ from VASP's by 1.1% on average, in 82 of our bare films.", "On average over the 306 of our bare Hf0.5Zr0.5O2 films that had both, one-shot HSE06 differs from self-consistent HSE06 by 0.2% in the energy for each area, +0.05 eV (+0.6%) in the ionisation energy and +0.13 eV (+2.4%) in the gap."], "doubts": ["Some of these results are doubtful; see the notes after them."], "thickness_at_the_crystal's_density_nm": 1.56, "r²SCAN+rVV10_phase": "Of the 84 bonds that its middle has as cut, it has broken 0, and it has made 0 new. As vectors they lie 0.07 Å from the crystal's. The coordination there is 6.8. So it keeps its phase. It is only metastable, as another film that was found lies 0.97 eV a cell (40 meV per cation) lower in r²SCAN+rVV10, at the same lattice. Of the 84 bonds that that one's middle has as cut, it has broken 8, and it has made 4 new. As vectors they lie 0.61 Å from the crystal's. The coordination there is 6.9. So it has left its phase, as it was cut. Of the compound's crystals that we calculated, each turned and strained to fit, the nearest to its middle is antipolar orthorhombic (Pbca), with the atoms a root-mean-square 0.44 Å off, and the next is polar orthorhombic (Pca2₁), at 0.54 Å. That is no close fit.", "energies": {"about": "The film's energy over that of its crystal under the same strain, for the area of its two faces, so it's their mean.", "surface_energy_J_per_m2": {"r²SCAN+rVV10": 1.937, "r²SCAN": 1.678, "PBEsol": 1.547, "LDA": 1.768, "one-shot HSE06": 1.502, "spread_as_percent_of_the_main_value": 22}, "the_compound's_usual_phase": "monoclinic (P2₁/c)", "the_film's_energy_over_that_phase's_crystal_meV_per_cation": {"r²SCAN+rVV10": 567.7, "r²SCAN": 510.2, "PBEsol": 482.7, "LDA": 547.6, "one-shot HSE06": 481.7}, "its_own_crystal's_part_of_that_meV_per_cation": {"r²SCAN+rVV10": 41.1, "r²SCAN": 53.8, "PBEsol": 61.9, "LDA": 66.9, "one-shot HSE06": 73.3}}, "r²SCAN+rVV10_stress": {"about": "The film's stress beyond its crystal's, as the mean of its two faces. It's positive where a face would shrink, and x is along the cell's first axis.", "surface_stress_N_per_m": {"xx": -2.22, "yy": -3.87, "xy": 0.0}, "the_crystal's_own_GPa": {"xx": 6.47, "yy": 6.0, "xy": 0.0}}, "levels_eV": {"the_top's_vacuum_over_the_bottom's": {"r²SCAN+rVV10": -0.04, "r²SCAN": -0.04, "PBEsol": -0.03, "LDA": -0.03}, "about_the_edges": "Against the vacuum beside each face. The film's own edges are its last filled and first empty levels, wherever in the film they lie. The crystal's edges are those of the bulk, placed by the mean potential at the middle layers' cations, so they leave out surface states and confinement.", "the_film's_own_edges": {"r²SCAN+rVV10": {"top": {"ionisation_energy": 8.09, "electron_affinity": 4.49}, "bottom": {"ionisation_energy": 8.14, "electron_affinity": 4.54}, "gap": 3.6}, "one-shot HSE06": {"top": {"ionisation_energy": 8.86, "electron_affinity": 4.03}, "bottom": {"ionisation_energy": 8.91, "electron_affinity": 4.07}, "gap": 4.84}}, "the_crystal's_edges": {"r²SCAN+rVV10": {"top": {"ionisation_energy": 8.88, "electron_affinity": 4.56}, "bottom": {"ionisation_energy": 8.92, "electron_affinity": 4.61}, "gap": 4.31}, "one-shot HSE06": {"top": {"ionisation_energy": 9.63, "electron_affinity": 4.09}, "bottom": {"ionisation_energy": 9.67, "electron_affinity": 4.14}, "gap": 5.54}}}, "r²SCAN+rVV10_structure": {"about": "Coordinations are Hoppe's effective ones, with their weighted bond lengths. An anion's charge is Bader's, with its hydrogens'. A face's anions are those down to 1.2 Å under its outer layer of cations.", "space_group_within_0.05_A": "Pc", "its_cut_leaves_two_like_faces": true, "the_crystal": {"coordination": 6.9, "bond_A": 2.153, "bader_charge_e": 2.68, "anions": ["8 O on 3 cations at 2.12 Å, -1.33 e", "8 O on 4 cations at 2.19 Å, -1.35 e"]}, "layers_of_cations_from_the_top": {"coordination": [5.1, 6.7, 6.8, 6.8, 6.8, 5.0], "bond_A": [2.063, 2.142, 2.152, 2.152, 2.146, 2.055], "bader_charge_e": [2.59, 2.67, 2.68, 2.68, 2.67, 2.58]}, "spacings_between_them_A": [2.48, 2.606, 2.601, 2.605, 2.494], "their_changes_from_the_crystal's_percent": [-4.3, 0.5, 0.3, 0.5, -3.8], "each_face's_anions_and_any_foreign_ones_inside": {"top": ["4 O on 2 cations at 1.97 Å, -1.21 e", "2 O on 3 cations at 2.10 Å, -1.33 e", "2 O on 4 cations at 2.28 Å, -1.38 e"], "bottom": ["4 O on 2 cations at 1.96 Å, -1.21 e", "2 O on 3 cations at 2.10 Å, -1.33 e", "2 O on 4 cations at 2.28 Å, -1.38 e"]}, "cell_A": [[5.139, 0.0, 0.0], [0.0, 10.173, 0.0], [0.0, 0.0, 29.0]], "fractional_positions": {"O": "0.9857 0.4854 0.7590; 0.5155 0.9853 0.7590; 0.5223 0.7157 0.7565; 0.9790 0.2157 0.7565; 0.4351 0.2163 0.6988; 0.0662 0.7162 0.6988; 0.0321 0.9819 0.6863; 0.4691 0.4819 0.6863; 0.9708 0.4833 0.6713; 0.5304 0.9833 0.6712; 0.5592 0.7353 0.6649; 0.9421 0.2353 0.6649; 0.3809 0.2846 0.6099; 0.1203 0.7846 0.6099; 0.0073 0.0242 0.5902; 0.4939 0.5242 0.5902; 0.9980 0.5201 0.5894; 0.5032 0.0201 0.5894; 0.6221 0.7862 0.5691; 0.8791 0.2862 0.5691; 0.1241 0.7132 0.5210; 0.3771 0.2132 0.5210; 0.5007 0.4774 0.5039; 0.0004 0.9774 0.5039; 0.0044 0.4764 0.4975; 0.4967 0.9764 0.4975; 0.6217 0.7102 0.4785; 0.8795 0.2102 0.4785; 0.3758 0.2834 0.4304; 0.1253 0.7834 0.4304; 0.0065 0.0205 0.4116; 0.4946 0.5205 0.4116; 0.9984 0.5231 0.4115; 0.5027 0.0231 0.4115; 0.6197 0.7874 0.3893; 0.8813 0.2874 0.3892; 0.0743 0.7348 0.3351; 0.4265 0.2348 0.3351; 0.0195 0.9816 0.3296; 0.4815 0.4815 0.3296; 0.9868 0.4810 0.3157; 0.5141 0.9810 0.3157; 0.5741 0.7124 0.3004; 0.9267 0.2124 0.3004; 0.0329 0.7118 0.2435; 0.4679 0.2118 0.2435; 0.0241 0.9847 0.2410; 0.4766 0.4848 0.2410", "Zr": "0.7406 0.1016 0.7236; 0.7606 0.6016 0.7236; 0.7310 0.3813 0.6273; 0.7702 0.8813 0.6273; 0.7458 0.1153 0.5390; 0.7553 0.6153 0.5390; 0.7445 0.3829 0.4492; 0.7567 0.8829 0.4492; 0.7485 0.6129 0.3581; 0.7525 0.1129 0.3581; 0.8610 0.8477 0.2801; 0.6398 0.3477 0.2801", "Hf": "0.1464 0.3505 0.7176; 0.3549 0.8505 0.7176; 0.2586 0.1121 0.6429; 0.2426 0.6120 0.6429; 0.2439 0.3847 0.5515; 0.2572 0.8847 0.5514; 0.2554 0.6145 0.4619; 0.2457 0.1145 0.4619; 0.2337 0.3841 0.3734; 0.2674 0.8841 0.3734; 0.2651 0.6007 0.2794; 0.2357 0.1007 0.2794"}}, "notes_on_the_results": {"doubts": ["Any faces with which it leaves its phase are passed over, so its faces needn't be those that it has at other thicknesses.", "No barrier towards the lower film was calculated, so this one may only rest on a shoulder on the way there."]}, "run_times": ["a crystal's r²SCAN+rVV10 relaxation in VASP, with steps from PET-MAD, 6 runs (12 to 24 atoms): 246 to 776 s each on 16 vCPUs (AMD EPYC, Intel Xeon).", "a search of the faces with the learned potential PET-MAD, 6 runs (72 atoms): 285 to 670 s each on 16 vCPUs (AMD EPYC, Intel Xeon).", "a film's r²SCAN+rVV10 relaxation in VASP, with steps from PET-MAD, 5 runs (72 atoms): 633 to 1,054 s each on 16 vCPUs (AMD EPYC, Intel Xeon).", "relaxations with the learned potential PET-MAD, 3 runs (72 atoms): 39 to 96 s each on 8 vCPUs (Intel Xeon).", "a film's single points in VASP, in r²SCAN+rVV10, r²SCAN, PBEsol and the LDA, with Bader's charges by critic2 (72 atoms): 1,695 s on 16 vCPUs (AMD EPYC).", "a film's one-shot HSE06 single point in VASP, after one in r²SCAN+rVV10 (72 atoms): 1,131 s on 32 vCPUs (Intel Xeon).", "a crystal's single points in VASP, in r²SCAN+rVV10, r²SCAN, PBEsol and the LDA, with Bader's charges by critic2, 2 runs (24 atoms): 326 to 356 s each on 8 vCPUs (Intel Xeon).", "a crystal's one-shot HSE06 single point in VASP, after one in r²SCAN+rVV10, 3 runs (24 atoms): 231 to 508 s each on 16 vCPUs (AMD EPYC, Intel Xeon).", "a crystal's single points in VASP, in r²SCAN+rVV10, r²SCAN, PBEsol and the LDA, with Bader's charges by critic2, 2 runs (12 to 24 atoms): 322 to 505 s each on 16 vCPUs (AMD EPYC).", "a crystal's one-shot HSE06 single point in VASP, after one in r²SCAN+rVV10 (12 atoms): 210 s on 8 vCPUs (AMD EPYC)."]}